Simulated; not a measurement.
{"formula": "MgInAlTe4", "space_group": "I-4", "property": "point defect", "of": {"defect": "Sn on In's site"}, "method": {"name": "r²SCAN+rVV10 supercell at one k-point, searched from several starting structures in PBEsol, corrected for its size, and set against HSE06's band edges", "program": "VASP 6.6.1, with our DFT code for the band edges and the permittivity, and pydefect 0.10.1 for the correction"}, "notes": ["Charges from +1 to −1 were calculated, in a supercell of 56 atoms whose images lie 12.4 Å apart. There, at one mean-value k-point, away from Γ, VASP relaxed eleven defect structures with PBEsol, and then, with r²SCAN+rVV10, the best at each charge that the defect held. A relaxation stops, often at its first step in the second functional, once it is predicted to gain under 4 meV more in the first or 8 meV in the second, and that gain is counted. One that runs out of steps may have up to 50 meV left. The size correction (after Kumagai and Oba) uses a static permittivity of 9.2 to 10.1 by axis.", "Only the nearest neighbours are listed, so longer bonds may be left out.", "The remaining notes are on the crystal's structure and ground state.", "The gap in r²SCAN+rVV10 is typically 20 to 30% too narrow, by our tests.", "With spin–orbit coupling a gap in r²SCAN+rVV10 is usually too narrow, so it needn't be nearer the real one than the gap without."], "values": {"host_band_gap_eV": 2.18, "stable_charges": [1, 0, -1], "transition_levels": [{"charges": "+1/0", "above_valence_band_eV": 1.23, "below_conduction_band_eV": 0.95}, {"charges": "0/-1", "above_valence_band_eV": 1.5, "below_conduction_band_eV": 0.68}], "formation_energy_with_fermi_level_at_valence_band_top_eV": {"+1": -0.47, "0": 0.76, "-1": 2.26}, "formation_energy_with_fermi_level_in_mid_gap_eV": 0.62, "growth_for_these_energies": {"favours_the_defect": "most", "chemical_potentials_from_elements_at_0_K_eV": {"Sn": -0.48, "In": -0.98}, "in_equilibrium_with": ["solid MgAl₂Te₄ (structure by analogy)", "solid MgTe₂ from the Materials Project", "solid SnTe from the Materials Project"]}, "unpaired_electrons": {"+1": 0, "0": 1, "-1": 0}, "capture_of_a_carrier": {"charge_before": 0, "captures": "hole", "zero_phonon_line_eV": 1.23, "relaxation_energy_eV": 0.27, "mean_phonon_energy_meV": 20, "huang_rhys_factor": 14.0, "classical_barrier_to_nonradiative_capture_eV": 0.83, "emission_peak_if_radiative_eV": 0.96, "emission_width_at_300_K_eV": 0.29}}, "structure": {"cell": {"a": 6.198, "c": 12.212}, "sites": [["Mg", "2a", 0, 0, 0], ["In", "2c", 0, 0.5, 0.25], ["Al", "2b", 0, 0, 0.5], ["Te", "8g", 0.2144, 0.2608, 0.6303]], "relaxed_in": "r²SCAN+rVV10", "starting_structure": "a calculated one, made by putting other elements into a structure from the Materials Project or the Crystallography Open Database and relaxing it with the learned potential PET-OMat"}, "ground_state": {"method": "r²SCAN+rVV10", "program": "our DFT code", "energy_above_hull_meV_per_atom": 0, "magnetic_order": "none"}, "notes_on_the_results": {"notes": ["Aligned by the mean electrostatic potential, HSE06's valence-band top lies 0.25 eV below r²SCAN+rVV10's, and its conduction-band bottom 0.18 eV above r²SCAN+rVV10's, whose gap is 1.75 eV with the supercell's settings. These values leave out spin–orbit coupling, which narrows the ground state's gap by 0.24 eV. Unless it is said below, a deep level stays put while those edges move, so its depth changes by that edge's shift.", "At a charge of +1, it has 4 Te at 2.80 Å, where In had 4 Te at 2.81 Å. At a charge of 0, with one unpaired electron and 83% of the atoms' spin on one Sn and four Te, it has 4 Te at 2.91 Å, where In had 4 Te at 2.81 Å. At a charge of −1, it has 4 Te at 2.98 to 3.07 Å, where In had 4 Te at 2.81 Å, and lies 0.4 Å off the site.", "At a charge of 0 the defect can capture a hole from the valence-band top, which frees 1.23 eV. The atoms then move, by 3.7 amu^½ Å in mass-weighted distance, and give 0.27 eV to phonons, so the emission peaks at 0.96 eV. Of that relaxation, 0.03 eV is the correction for the cell's size, mostly for the ions' polarisation beyond it. The motion and its forces are only those within the cell. By the forces that set off that motion, the phonons' mean energy is 20 meV, and so the Huang–Rhys factor is 14. That makes the band 0.17 eV wide at half its height in the cold, and 0.29 eV at 300 K. The two states' parabolas cross 0.83 eV up, which is the classical barrier to capture without light. Any error in HSE06's gap passes into these energies. Stiff modes rule the phonons' mean energy, so the Huang–Rhys factor is a lower bound. In our tests in GaN, this method's emission peaks were 0.15 to 0.9 eV too low.", "With the Fermi level less than 0.47 eV above the valence-band top its energy is below zero, so it would form until it had pushed the Fermi level back."], "on_the_method": {"known_error": "Twenty donors' levels were 0.15 eV from measured ones on average, but the seven deeper than 0.1 eV were 0.4 off and the worst 1.4; formation energies were 0.5 eV off for Schottky and Frenkel pairs, nearly all in halides, and a like calculation of neutral oxygen vacancies was 0.8 eV off."}}, "run_times": {"this_property": ["Our DFT code, r²SCAN single point, 2 runs (7 atoms): 9 s (36 k-points) and 17 s (200 k-points) on 4 vCPUs (AMD EPYC).", "Our DFT code, r²SCAN single point with band energies, 2 runs (7 atoms, 36 k-points): 12 s (bands at 27 k-points) and 20 s (bands at 62 k-points) on 4 vCPUs (AMD EPYC).", "Our DFT code, HSE06 single point with band energies (7 atoms, 4×4×4 k-mesh, bands at 2 k-points): 43 s on 16 vCPUs (AMD EPYC).", "Our DFT code, r²SCAN single point with band energies (7 atoms, 75 k-points, bands at 4 k-points): 11 s on 4 vCPUs (Intel Xeon 6975P-C).", "Our DFT code, r²SCAN DFPT Γ-point phonons, permittivity and Born charges with their ground state (7 atoms, 75 k-points, 7×7×7 k-mesh for the density and further k-points of its own for the field's response): 2.9 min on 4 vCPUs (AMD EPYC).", "pydefect, finite-size charge corrections, 12 runs: 2 to 3 s each on 4 vCPUs (AMD EPYC), summing to 33 s.", "Its runs, timed or not, include those on the perfect crystal, and any on an element, but not those behind its hull of competing phases."]}}